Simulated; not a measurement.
{"formula": "Ba2Ta15O32", "space_group": "R-3", "property": "surface energy and work function", "of": {"face": "(0 1 -1 2)", "termination": "2 O, with O at 0.29 Å beneath it as cut"}, "method": {"name": "r²SCAN on a slab", "program": "dft", "known_error": "In our r²SCAN tests, work functions were 0.2 eV too low on average and up to 0.7 (37 faces of 16 crystals), and five elements' mean surface energies within 21% of measurement; compounds' are untested."}, "notes": ["The surface stress is rough: in our test on one face of a metal, it went from 0.8 to 1.9 N/m with the mesh and the thickness.", "The cut breaks 14.1 Ta–O (1.93 to 2.21 Å) and 6.1 Ba–O (2.91 to 3.15 Å) bonds per nm², for the two new faces together.", "The slab is bare and stoichiometric. A learned potential (PET-OMat) chose its cut and starting positions, from which r²SCAN relaxed it. A reconstruction may have been missed, and no other thickness was tried.", "The values leave out spin–orbit coupling."], "caution": "Some of these results are doubtful; see the notes after them.", "structure": {"cell": {"a": 7.8, "c": 35.605}, "sites": [["Ba", "6c", 0, 0, 0.3603], ["Ta", "3a", 0, 0, 0], ["Ta", "6c", 0, 0, 0.1389], ["Ta", "18f", 0.0233, 0.2147, 0.5324], ["Ta", "18f", 0.0696, 0.4741, 0.401], ["O", "6c", 0, 0, 0.2377], ["O", "18f", 0.0104, 0.2146, 0.0317], ["O", "18f", 0.0297, 0.2352, 0.4314], ["O", "18f", 0.0589, 0.2337, 0.293], ["O", "18f", 0.06, 0.2364, 0.8958], ["O", "18f", 0.0724, 0.2381, 0.1668]], "relaxed_in": "r²SCAN", "starting_structure": "a measured one from the Crystallography Open Database", "slab": {"atoms": 98, "thickness_A": 12.6, "surface_cell": {"a": 7.8, "b": 12.69, "gamma": 90.0}}}, "values": {"surface_energy_J_per_m2": 1.56, "work_function_eV": 4.05, "tensile_surface_stress_averaged_over_directions_N_per_m": 1.4, "outer_atoms_move_out_from_slab_middle_A": {"O": {"least": -0.48, "greatest": -0.17}}}, "ground_state": {"method": "r²SCAN", "program": "dft", "energy_above_hull_meV_per_atom": 0, "magnetic_order": "none"}, "notes_on_the_results": {"notes": ["Relaxing forms new Ta–O bonds of 2.07 Å in place of severed ones.", "It moves O atoms by up to 1.9 Å, so the values are of a face that has rearranged, and may no longer end as it was cut.", "The remaining notes are on the crystal's structure and ground state.", "The ground state's Fermi level lies less than 0.1 eV above a gap of about 1.4 eV, with 1 electron between them for every 49 atoms."]}, "run_times": {"this_property": ["The learned potential PET-OMat, first guess at the structure, which DFT may not use (49 atoms): 9 s on 4 vCPUs (AMD EPYC).", "The learned potential PET-OMat, screening and relaxations of candidate slabs, 4 runs: from 2.5 min (at most 112 atoms, 1 face) to 14 min (at most 200 atoms, 9 faces) on 16 vCPUs (AMD EPYC), summing to 26 min.", "r²SCAN relaxation in a fixed cell, 3 runs (98 atoms, 15 k-points, cell with vacuum): from 2.0 min (7 steps) to 5.0 min (12 steps) on 16 vCPUs (AMD EPYC), summing to 11 min.", "r²SCAN single point, 6 runs: from 2.0 min (98 atoms, 28 k-points, cell with vacuum) to 4.6 min (98 atoms, 35 k-points, cell with vacuum) on 16 vCPUs (AMD EPYC), summing to 19 min.", "Together these used 15 vCPU-hours.", "These runs were for 3 cuts of its faces together."]}}